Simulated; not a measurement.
{"formula": "W2Se3S", "space_group": "P-6m2", "property": "Seebeck coefficient against doping and temperature", "of": {"carriers": "holes"}, "method": {"name": "Boltzmann equation at a constant relaxation time, on HSE06's bands with spin–orbit coupling, as our own script fitted them to its levels and r²SCAN's", "program": "The DFT code and BoltzTraP2 26.3.1", "known_error": "In our tests on 16 doped crystals with gaps under 1 eV in r²SCAN, it missed 66 measured coefficients by 20 μV/K in the median, and nine in ten by under 70. Our checks add no k-points between the lines that a note describes, so a value can occasionally be off by several times what they show, above all where many bands cross near an edge, as in a supercell."}, "notes": ["Each mass is that of one parabolic band with as many holes and the same conductivity or Seebeck coefficient. Those are of the holes alone, and count the undoped crystal's own among them.", "While one sign of carrier conducts, the coefficient depends on how the relaxation time changes with energy, and not on its length. The second set of values has scattering in proportion to the density of states, which in doped crystals missed measurements by more, nearly always falling short, and sometimes had the wrong sign.", "The highest power factor is sought among the dopings of 10¹⁷ to 10²¹ per cm³ that give the coefficient the carriers' own sign, and leave the Fermi level within 0.5 eV of the gap.", "Doping only moves the Fermi level in the static crystal's bands, which is crude at 10²¹ per cm³. Phonon drag and polarons are left out, and whether the crystal can be so doped or so heated isn't calculated."], "caution": "Some of these results are doubtful; see the notes after them.", "structure": {"cell": {"a": 3.265, "c": 25.983}, "sites": [["W", "1a", 0, 0, 0], ["W", "1b", 0, 0, 0.5], ["W", "2h", "1/3", "2/3", 0.2543], ["Se", "2g", 0, 0, 0.1897], ["Se", "2g", 0, 0, 0.3188], ["Se", "2h", "1/3", "2/3", 0.0646], ["S", "2h", "1/3", "2/3", 0.441]], "relaxed_in": "r²SCAN+rVV10", "starting_structure": "a calculated one from the Alexandria database"}, "values": {"net_doping_per_cm3": [1e+18, 1e+19, 1e+20, 1e+21], "seebeck_coefficient_microvolt_per_K": {"300 K": [505, 308, 128, 26], "600 K": [585, 390, 199, 55], "900 K": [235, 429, 245, 84]}, "seebeck_coefficient_with_scattering_by_density_of_states_microvolt_per_K": {"300 K": [456, 262, 95, 11], "600 K": [537, 348, 162, 25], "900 K": [-142, 364, 204, 42]}, "seebeck_coefficient_by_axis_microvolt_per_K": {"a": {"300 K": [504, 308, 127, 27], "600 K": [583, 388, 197, 54], "900 K": [224, 427, 243, 82]}, "c": {"300 K": [542, 347, 147, null], "600 K": [654, 456, 266, null], "900 K": [null, null, null, null]}}, "conductivity_over_relaxation_time_1e18_per_ohm_m_s": {"300 K": [0.05, 0.5, 4.5, 32], "600 K": [0.043, 0.43, 4.1, 30], "900 K": [0.075, 0.39, 3.7, 29]}, "conductivity_over_relaxation_time_by_axis_1e18_per_ohm_m_s": {"a": {"300 K": [0.074, 0.73, 6.7, 44], "600 K": [0.063, 0.63, 5.9, 43], "900 K": [0.11, 0.56, 5.4, 41]}, "c": {"300 K": [0.0024, 0.024, 0.27, null], "600 K": [0.003, 0.03, 0.32, null], "900 K": [null, null, null, null]}}, "undoped_seebeck_coefficient_microvolt_per_K": {"600 K": -148, "900 K": -104}, "undoped_seebeck_coefficient_with_scattering_by_density_of_states_microvolt_per_K": {"600 K": -502, "900 K": -372}, "undoped_seebeck_coefficient_by_axis_microvolt_per_K": {"a": {"600 K": -158, "900 K": -114}, "c": {"600 K": null, "900 K": null}}, "undoped_conductivity_over_relaxation_time_1e18_per_ohm_m_s": {"600 K": 0.0037, "900 K": 0.071}, "undoped_conductivity_over_relaxation_time_by_axis_1e18_per_ohm_m_s": {"a": {"600 K": 0.0055, "900 K": 0.11}, "c": {"600 K": null, "900 K": null}}, "undoped_carriers_of_each_sign_per_cm3": {"600 K": 3.3e+16, "900 K": 6.9e+17}, "fermi_level_below_the_valence_band_top_eV": {"300 K": [-0.09, -0.02, 0.06, 0.3], "600 K": [-0.23, -0.11, 0.02, 0.29], "900 K": [-0.37, -0.22, -0.03, 0.28]}, "conductivity_mass_in_electron_masses": {"300 K": [0.56, 0.57, 0.62, 0.89], "600 K": [0.66, 0.66, 0.69, 0.92], "900 K": [0.73, 0.74, 0.76, 0.97]}, "seebeck_mass_in_electron_masses": {"300 K": [1.1, 1.1, 1.1, 0.88], "600 K": [1.0, 1.0, 1.0, 0.93], "900 K": [1.0, 1.0, 1.0, 0.98]}, "highest_power_factor_over_relaxation_time_1e10_W_per_m_K2_s": {"300 K": 7.6, "600 K": 17, "900 K": 27}, "doping_at_that_power_factor_per_cm3": {"300 K": 7e+19, "600 K": 2e+20, "900 K": 3e+20}, "seebeck_coefficient_at_that_power_factor_microvolt_per_K": {"300 K": 158, "600 K": 158, "900 K": 159}, "gap_of_these_bands_eV": 0.77}, "ground_state": {"method": "r²SCAN+rVV10", "program": "dft", "energy_above_hull_meV_per_atom": 10, "magnetic_order": "none"}, "notes_on_the_results": {"notes": ["The bands are r²SCAN's, corrected by a fit to HSE06's own levels at 35 k-points. Near the edges the fit misses a point that is left out of it by about 1 meV, on average.", "The bands have a gap of 0.77 eV, against a gap of 0.54 eV in r²SCAN with spin–orbit coupling. HSE06 was made self-consistent on a thin k-mesh, which can widen a narrow gap by about 0.05 eV.", "The sums count the calculated bands' states within 1.2 eV of the band edges, with BoltzTraP2's limit on the Fermi function's argument (fd._FD_XMAX) set to 60. For the second set, our script finds the mean squared velocity at each energy in bins of 0.005 meV, on up to eight randomly shifted k-meshes.", "BoltzTraP2 interpolated the bands from 149 k-points that symmetry leaves distinct, and misses further points near the edges by about 3 meV. The crystal's lattice planes lie up to 26.0 Å apart, so each k-point near a band edge was put on a line of 16 across the zone, at right angles to those planes. As a check, the sums were repeated with lines of half as many, and with a Fourier series that is smoother from one line to the next, each time with other random shifts. That changes the given tables of Seebeck coefficients and conductivities by 5% or less, with a coefficient's size taken as at least 86 μV/K and at most 500. Any that it changes by over 5%, or doesn't give, is null, as is an axis's coefficient wherever its conductivity is. So is any mass or power factor that rests on one, or itself changes by over 10%, or whose best doping isn't settled. The values along an axis are null wherever it conducts under 2% as well as the best, since the fit's errors of a few meV can exceed the bands' own dispersion along it.", "The undoped crystal's own electrons and holes change the coefficient by 10 μV/K or more up to 10¹⁹ per cm³ at 900 K, and the second set's often at heavier doping and lower temperature too. Those values hang on the gap, and on giving electrons and holes the same relaxation time.", "The undoped values hang on the gap, and the coefficient above all on the assumption that electrons and holes have the same relaxation time. At 600 K they hold only for a perfect crystal, since a real one's defects can outnumber so few carriers. At 300 K so few carriers cross the gap that they aren't given.", "The values without an axis are for grains of all orientations side by side. It can conduct under 5% as well along c as it does at best, so the coefficient there is of little use, and a few carriers of the other sign can set it.", "The remaining notes are on the crystal's structure and ground state.", "At its size, the gap in r²SCAN+rVV10 is typically 20 to 40% too narrow, by our tests, and can be under half the real one."]}, "run_times": {"this_property": ["r²SCAN single point, 2 runs (12 atoms): 10 s (49 k-points) and 23 s (288 k-points) on 4 vCPUs (AMD EPYC).", "r²SCAN single point with band energies (12 atoms, 200 k-points, bands at 79 k-points): 15 s on 16 vCPUs (AMD EPYC).", "r²SCAN single point with band energies (12 atoms, 200 k-points, bands at 25 k-points): 16 s on 4 vCPUs (AMD EPYC).", "r²SCAN+SOC single point with band energies, 6 runs (12 atoms, 162 k-points): from 26 s (bands at 5 k-points) to 2.5 min (bands at 51 k-points) on 16 vCPUs, summing to 6.8 min.", "Gaussian-process model of a hybrid's correction to the bands, 3 runs: 2 s each on 4 vCPUs (AMD EPYC), summing to 6 s.", "HSE06+SOC single point with band energies, 4 runs (12 atoms, 25 k-points, light settings): from 1.9 min (bands at 6 k-points) to 2.1 min (bands at 9 k-points) on 32 vCPUs (AMD EPYC), summing to 8.1 min.", "BoltzTraP2, band interpolation and Boltzmann transport, 3 runs (12 atoms, 16 bands): from 14 s (89 irreducible k-points) to 46 s (149 irreducible k-points) on 4 vCPUs (AMD EPYC), summing to 1.7 min.", "Together these used 6.4 vCPU-hours."]}}